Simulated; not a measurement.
{"formula": "Zr4ZnAl", "space_group": "I422", "property": "Bader charges", "method": {"name": "r²SCAN, with Bader's analysis of an all-electron density by linearised augmented plane waves (LAPW), on the structure that was relaxed by PAW", "program": "The DFT code, after a first analysis in the DFT code", "known_error": "LAPW is used since a first analysis by PAW showed a very flat density between the atoms. There a small change of the density can create, remove or multiply the electrons outside the atoms, and the DFT code warns that even a small error or strain can change an atom's charge by over 1 e. We give no figure for LAPW's own error, and these values are for one functional, one volume and one k-mesh, and for its default basis. A larger basis can still change or remove a faint maximum."}, "notes": ["A Bader charge is not an oxidation state: in a salt it's usually smaller, and in an alloy it also counts how the atoms share the space.", "Our own script averages the atoms' charges, and gives any maximum of the density on a bond between two like atoms of a non-metal or metalloid to those atoms.", "Electrons between the atoms, as in an electride, count as an atom's unless the density has a maximum there."], "structure": {"cell": {"a": 7.017, "c": 4.978}, "sites": [["Zr", "8j", 0.152, 0.652, 0.25], ["Zn", "2a", 0, 0, 0], ["Al", "2b", 0, 0, 0.5]], "relaxed_in": "r²SCAN", "starting_structure": "a calculated one from the Alexandria database"}, "values": {"mean_charges_e": {"Zr": 0.65, "Zn": -1.74, "Al": -0.73}, "mean_basin_volumes_Å3": {"Zr": 19.9, "Zn": 22.5, "Al": 19.6}, "electrons_outside_the_atoms_per_formula_unit": 0.15}, "ground_state": {"method": "r²SCAN", "program": "dft", "energy_above_hull_meV_per_atom": 33, "magnetic_order": "none"}, "notes_on_the_results": {"notes": ["The density has maxima away from the nuclei, whose 0.15 electrons per formula unit belong to no atom.", "Those maxima are faint: on the way to a nearby nucleus the density falls by at most 0.2%. The charges of a formula unit's atoms add up to the electrons outside the atoms, and so depend on them too.", "No other run in this record confirms LAPW's figures."]}, "run_times": {"this_property": ["r²SCAN single point with Bader charges (6 atoms, 720 k-points): 35 s on 4 vCPUs (AMD EPYC).", "r²SCAN all-electron LAPW single point with Bader charges (6 atoms, 720 k-points): 2.0 min on 4 vCPUs (Intel Xeon).", "Together these used 10 vCPU-minutes."]}}